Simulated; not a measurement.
{"material": "amorphous Sc₂O₃", "defect": "O vacancy", "method": "These results are calculated by density functional theory, in the hybrid HSE06 unless a key names another functional. The film is modelled by 6 periodic cells, with no surface, which were chosen from 11 for a low energy and a wide gap. First the learned potential PET-MAD-S 1.6 quenched them from the melt at about 300 K/ps, with springs to keep hot anions from pairing. r²SCAN then aged each by keeping whichever of over 100 local disturbances lowered it, and r²SCAN+rVV10 relaxed it to zero stress. Plain r²SCAN then relaxed its atoms once more. Each site is a random O atom of a cell. The film only relaxes about the defect, and isn't melted or annealed with it. The search can move the defect by a bond or more, and to another place at each charge. Our plane-wave PAW DFT code relaxed each charge at fixed volume and spin, first in r²SCAN (500 eV) from distorted starts and from the neighbouring charges' structures, and then in HSE06 (450 eV) from the best of those, at Γ. Spin–orbit coupling and zero-point motion are left out. Charged cells have Kumagai and Oba's correction, and vertical levels that of Gake et al., both in our own code, with the film's dielectric constants from perturbation theory in r²SCAN, at Γ in one to three of its cells.", "known_error": "In our tests, mostly on vacancies, H and main-group guests in oxides and nitrides, a site's thermodynamic level in HSE06 moved by 0.05 eV in VASP at the same structures (root mean square), by 0.2 in a cell four times as large, and by 0.2 with 60% more starts, which moved a mean of six sites by 0.1. Most hardly moved, and a few by 1 eV or more. Those starts moved HSE06's vertical levels by 0.4 eV, and formation energies in both HSE06 and r²SCAN by 0.2, apart from two sites in Si₃N₄. Where we compared them, HSE06's gaps of such cells lay from about 1.5 eV under measured ones (SiO₂ and AlN) to about 1 over (Nb₂O₅), so whether a level near an edge is in a real film's gap isn't settled.", "check_against_measurements": "In HSE06, eleven vertical levels in amorphous oxides were 0.9 eV from measured absorption, photoemission and detrapping energies (root mean square), which misses our bar of 0.6, though an absorption also has the attraction that these leave out. The error in a change was 1.2 eV, against 2.1 for predicting none. HSE06's thermodynamic levels in two silicate glasses failed against redox potentials in melts: under 80% of pairs were in order, and changes were worse than predicting none. A melt compensates each charge and these cells don't, and the errors follow the defect's charge, by about 1 eV for each unit.", "definitions": "A level is the Fermi level at which two relaxed charges are equal in energy, whatever barrier lies between them. A vertical level keeps the atoms of its first charge, and has no attraction between electron and hole. Each method's edges are its own highest filled and lowest empty levels of the same cell with nothing added. They can be tail states, and they and the film's own traps can lie on the miscoordinated atoms that a fast quench leaves. U is the level at which a charge gains an electron less that at which it loses one. It is given only at sites where every carrier is on or beside the defect, so its mean needn't be the difference of the mean levels. A carrier counts as spread if under about half of it lies in a sphere of 15 atoms' volume. So small a cell can't hold a shallow, hydrogen-like state. A state with no unpaired electron is spin-restricted. Each method has its own state of each charge, which is the lowest that it found, except that one with a spread carrier has to be 0.7 eV lower to count, and one with a carrier trapped elsewhere 0.5 eV. Charges that weren't tried can be lower, as the film itself can trap further carriers. A bond is any contact within 0.45 Å of the covalent radii's sum that no third atom bridges at over 80°. Formation energies have the Fermi level at the method's own valence edge, and exchange atoms with O₂ molecules. They leave out what the glass itself gained, where undoing the defect shows a gain. That as first relaxed is of the vacancy where it was made, with no search. An atom's spin or share is that in its Voronoi cell.", "charges_tried": ["+2", "+1", "0", "−1", "−2"], "site": "1 of 6", "place_angstrom": [7.68, 2.36, 9.05], "bonds_of_the_O_that_was_there_in_r2scan": "Sc at 2.12, Sc at 2.22, Sc at 2.23, Sc at 2.24 Å", "the_host_cells_atoms_by_number_of_bonds_in_r2scan": {"O": {"3": 4, "4": 51, "5": 8}, "Sc": {"5": 5, "6": 28, "7": 9}}, "structure_before_relaxing_made_from_the_r2scan_host": {"lattice_angstrom": [[10.587, -0.174, -0.213], [-0.176, 10.63, -0.289], [-0.214, -0.291, 10.99]], "positions_angstrom": {"O1": [7.48, 3.01, 3.2], "O2": [3.32, 0.96, 7.5], "O3": [-0.55, 3.0, 2.89], "O4": [5.88, 6.0, 7.72], "O5": [9.11, 4.94, 4.16], "O6": [10.63, 7.21, -0.68], "O7": [1.96, 3.74, 3.18], "O8": [6.01, 0.62, 4.4], "O9": [0.87, 6.06, 4.44], "O10": [5.99, 0.37, 7.21], "O11": [0.23, 1.88, 7.98], "O12": [7.01, 1.21, 1.12], "O13": [8.42, 7.66, 8.18], "O14": [2.43, 4.16, 0.59], "O15": [3.97, 6.04, 3.98], "O16": [9.09, 2.67, 5.72], "O17": [1.48, 0.94, 2.59], "O18": [4.4, 0.67, 1.98], "O19": [3.49, 9.2, 10.51], "O20": [4.55, 3.31, 3.71], "O21": [0.5, -0.66, 5.64], "O22": [2.6, 6.56, 9.96], "O23": [5.33, 4.01, 9.64], "O24": [2.89, 8.97, 2.22], "O25": [9.31, 7.38, 5.75], "O26": [5.19, 6.77, 10.14], "O27": [-0.22, 4.79, 1.1], "O28": [3.44, 3.02, 5.84], "O29": [7.9, 5.2, 9.62], "O30": [2.44, 8.06, 5.37], "O31": [6.29, 8.31, 6.71], "O32": [7.9, 6.44, 2.11], "O33": [9.21, 9.9, 1.28], "O34": [9.3, -0.58, 9.27], "O35": [10.46, 4.31, 9.16], "O36": [2.51, 6.45, 1.64], "O37": [7.63, 8.29, 3.86], "O38": [5.74, 8.94, 1.67], "O39": [5.2, 6.13, 1.6], "O40": [1.0, 9.9, 7.99], "O41": [2.87, 3.74, 8.76], "O42": [10.04, 1.95, 0.08], "O43": [3.47, 8.77, 7.67], "O44": [2.17, 1.66, -0.06], "O45": [3.41, 0.31, 4.92], "O46": [8.41, 10.31, 6.4], "O47": [7.67, 4.02, 0.64], "O48": [0.85, 4.42, 6.59], "O49": [4.76, 1.13, 10.14], "O50": [6.19, 9.74, 9.3], "O51": [3.43, 5.86, 6.79], "O52": [4.94, 3.3, 1.1], "O53": [5.1, 8.5, 4.46], "O54": [0.17, 8.19, 3.0], "O55": [0.59, 7.31, 7.88], "O56": [0.76, 9.56, 10.6], "O57": [7.57, 7.7, 10.86], "O58": [9.23, 0.4, 3.84], "O59": [1.06, 2.11, 5.28], "O60": [6.05, 3.31, 6.33], "O61": [6.46, 5.66, 4.92], "O62": [8.41, 4.9, 7.05], "Sc63": [0.43, 0.69, 9.72], "Sc64": [6.79, 9.69, 5.19], "Sc65": [2.12, 2.69, 7.25], "Sc66": [1.84, 8.38, 9.21], "Sc67": [9.62, 8.96, -0.51], "Sc68": [0.35, 4.0, 4.53], "Sc69": [4.34, 7.64, 6.19], "Sc70": [6.87, 6.0, 0.25], "Sc71": [2.42, 10.6, 0.84], "Sc72": [9.07, 3.46, 10.37], "Sc73": [7.63, 3.8, 5.05], "Sc74": [2.07, 7.37, 3.38], "Sc75": [7.68, 0.33, 8.44], "Sc76": [1.48, 6.38, 6.34], "Sc77": [4.59, -0.18, 8.61], "Sc78": [3.7, 4.7, 2.22], "Sc79": [9.48, 6.92, 3.88], "Sc80": [7.75, 8.57, 1.82], "Sc81": [3.38, 2.72, 10.42], "Sc82": [9.91, 3.48, 7.35], "Sc83": [4.92, 1.54, 5.99], "Sc84": [3.99, 7.6, 0.64], "Sc85": [2.63, 2.05, 4.07], "Sc86": [4.37, 9.93, 3.23], "Sc87": [5.88, 6.88, 3.39], "Sc88": [9.96, 0.89, 5.66], "Sc89": [6.76, 4.19, 8.17], "Sc90": [5.75, 2.14, 2.66], "Sc91": [8.86, 1.32, 2.06], "Sc92": [9.84, 8.84, 7.05], "Sc93": [1.0, 2.92, 1.47], "Sc94": [9.56, 6.1, 8.72], "Sc95": [1.3, 5.83, 0.1], "Sc96": [4.56, 4.62, 5.35], "Sc97": [8.75, 4.43, 2.25], "Sc98": [5.46, 10.43, 0.2], "Sc99": [2.15, 9.95, 6.21], "Sc100": [6.19, 2.47, 10.73], "Sc101": [4.03, 5.48, 8.83], "Sc102": [7.51, 6.69, 6.39], "Sc103": [6.52, 7.75, 8.96], "Sc104": [0.09, 10.14, 3.21]}}, "gap_in_hse06_ev": 5.59, "gap_in_r2scan_ev": 4.3, "levels": [{"charges": "+2/+1", "above_valence_edge_in_hse06_ev": 4.41, "below_conduction_edge_in_hse06_ev": 1.18, "above_valence_edge_in_r2scan_ev": 3.57}, {"charges": "+1/0", "above_valence_edge_in_hse06_ev": 4.56, "below_conduction_edge_in_hse06_ev": 1.03, "above_valence_edge_in_r2scan_ev": 3.75}, {"charges": "0/−1", "above_valence_edge_in_hse06_ev": 5.03, "below_conduction_edge_in_hse06_ev": 0.56, "above_valence_edge_in_r2scan_ev": 4.12}, {"charges": "−1/−2", "above_valence_edge_in_hse06_ev": 5.37, "below_conduction_edge_in_hse06_ev": 0.22, "above_valence_edge_in_r2scan_ev": 4.41}], "vertical_levels": [{"from_charge": "+2", "to_charge": "+1", "above_valence_edge_in_hse06_ev": 5.46, "below_conduction_edge_in_hse06_ev": 0.13}, {"from_charge": "+1", "to_charge": "+2", "above_valence_edge_in_hse06_ev": 3.08, "below_conduction_edge_in_hse06_ev": 2.51}, {"from_charge": "+1", "to_charge": "0", "above_valence_edge_in_hse06_ev": 5.41, "below_conduction_edge_in_hse06_ev": 0.18}, {"from_charge": "0", "to_charge": "+1", "above_valence_edge_in_hse06_ev": 3.58, "below_conduction_edge_in_hse06_ev": 2.01}, {"from_charge": "0", "to_charge": "−1", "above_valence_edge_in_hse06_ev": 5.79, "below_conduction_edge_in_hse06_ev": -0.2, "notes_on_hse06": ["Here it lies within the conduction band."]}, {"from_charge": "−1", "to_charge": "0", "above_valence_edge_in_hse06_ev": 4.2, "below_conduction_edge_in_hse06_ev": 1.39}, {"from_charge": "−1", "to_charge": "−2", "above_valence_edge_in_hse06_ev": 5.94, "below_conduction_edge_in_hse06_ev": -0.35, "notes_on_hse06": ["Here it lies within the conduction band."]}, {"from_charge": "−2", "to_charge": "−1", "above_valence_edge_in_hse06_ev": 4.67, "below_conduction_edge_in_hse06_ev": 0.92}], "u_by_charge_in_hse06_ev": {"+1": 0.15, "0": 0.47, "−1": 0.33}, "neutral_formation_energy_as_first_relaxed_in_hse06_ev": 6.66, "neutral_formation_energy_as_first_relaxed_in_r2scan_ev": 6.97, "gained_by_the_glass_itself_in_hse06_ev": 0.02, "states_in_hse06": [{"charge": "+2", "unpaired_electrons": 0, "lowest_of_the_charges_tried_at_fermi_levels": "below 4.41 eV", "formation_energy_in_hse06_ev": -2.74, "formation_energy_in_r2scan_ev": -0.88, "correction_included_in_hse06_ev": 0.16, "O_atoms_that_moved_over_1.2_angstrom_and_may_have_moved_the_defect": 2, "unpaired_electrons_tried_in_either_method": [0], "starts": {"HSE06": 1, "r²SCAN": 10}, "largest_force_ev_per_angstrom": 0.021, "relaxed_positions_of_atoms_that_moved_over_0.15_angstrom": {"O1": [7.33, 3.27, 3.08], "O4": [6.04, 5.94, 7.95], "O13": [8.47, 7.59, 8.34], "O25": [9.3, 7.28, 5.93], "O29": [7.59, 4.01, 11.3], "O32": [7.7, 6.39, 2.16], "O47": [7.95, 2.67, -1.98], "O55": [0.76, 7.34, 7.82], "O57": [7.56, 7.49, 10.86], "O62": [8.38, 4.87, 7.34], "Sc67": [9.61, 8.82, -0.61], "Sc70": [6.62, 6.02, 0.38], "Sc72": [9.23, 3.26, 10.36], "Sc89": [6.66, 4.0, 8.04], "Sc91": [8.95, 1.2, 1.92], "Sc94": [9.86, 6.15, 8.44], "Sc102": [7.48, 6.65, 6.56]}}, {"charge": "+1", "unpaired_electrons": 1, "carriers": "on or beside the defect", "lowest_of_the_charges_tried_at_fermi_levels": "above 4.41 eV and below 4.56 eV", "formation_energy_in_hse06_ev": 1.67, "formation_energy_in_r2scan_ev": 2.69, "correction_included_in_hse06_ev": 0.0, "O_atoms_that_moved_over_1.2_angstrom_and_may_have_moved_the_defect": 2, "atoms_with_most_spin": [{"atom": "Sc89", "spin": 0.21, "from_where_the_vacancy_was_made_angstrom": 2.2, "bonds": "O at 2.04, O at 2.05, O at 2.09, O at 2.09, O at 2.20 Å"}, {"atom": "Sc70", "spin": 0.15, "from_where_the_vacancy_was_made_angstrom": 4.2, "bonds": "O at 2.06, O at 2.09, O at 2.10, O at 2.16, O at 2.19, O at 2.53 Å"}, {"atom": "Sc94", "spin": 0.13, "from_where_the_vacancy_was_made_angstrom": 4.3, "bonds": "O at 1.96, O at 2.00, O at 2.03, O at 2.05, O at 2.28 Å"}, {"atom": "Sc72", "spin": 0.12, "from_where_the_vacancy_was_made_angstrom": 2.2, "bonds": "O at 1.99, O at 2.02, O at 2.03, O at 2.04, O at 2.21 Å"}], "unpaired_electrons_tried_in_either_method": [1], "starts": {"HSE06": 1, "r²SCAN": 17}, "largest_force_ev_per_angstrom": 0.021, "relaxed_positions_of_atoms_that_moved_over_0.15_angstrom": {"O1": [7.37, 3.19, 3.16], "O4": [5.97, 5.97, 7.85], "O29": [7.53, 3.88, 11.46], "O47": [7.91, 2.64, -1.94], "Sc70": [6.72, 6.0, 0.31], "Sc91": [8.93, 1.24, 1.95], "Sc94": [9.73, 6.12, 8.57]}}, {"charge": "0", "unpaired_electrons": 0, "carriers": "on or beside the defect", "lowest_of_the_charges_tried_at_fermi_levels": "above 4.56 eV and below 5.03 eV", "formation_energy_in_hse06_ev": 6.23, "formation_energy_in_r2scan_ev": 6.44, "O_atoms_that_moved_over_1.2_angstrom_and_may_have_moved_the_defect": 2, "other_minima": [{"uncorrected_energy_over_this_in_hse06_ev": 0.45, "unpaired_electrons": 0}, {"uncorrected_energy_over_this_in_hse06_ev": 0.45, "unpaired_electrons": 2}], "unpaired_electrons_tried_in_either_method": [0, 2], "starts": {"HSE06": 3, "r²SCAN": 26}, "largest_force_ev_per_angstrom": 0.015, "relaxed_positions_of_atoms_that_moved_over_0.15_angstrom": {"O29": [7.5, 3.82, 11.53], "O47": [7.88, 2.62, -1.92]}}, {"charge": "−1", "unpaired_electrons": 1, "carriers": "on or beside the defect", "lowest_of_the_charges_tried_at_fermi_levels": "above 5.03 eV and below 5.37 eV", "formation_energy_in_hse06_ev": 11.26, "formation_energy_in_r2scan_ev": 10.56, "correction_included_in_hse06_ev": 0.15, "O_atoms_that_moved_over_1.2_angstrom_and_may_have_moved_the_defect": 1, "shortest_new_or_shortened_unbridged_contacts_between_the_films_cations": ["Sc97–Sc100 at 3.46 Å"], "atoms_with_most_spin": [{"atom": "Sc97", "spin": 0.24, "from_where_the_vacancy_was_made_angstrom": 4.5, "bonds": "O at 2.08, O at 2.10, O at 2.13, O at 2.15, O at 2.23, Sc at 3.46 Å"}, {"atom": "Sc70", "spin": 0.2, "from_where_the_vacancy_was_made_angstrom": 4.1, "bonds": "O at 2.09, O at 2.13, O at 2.17, O at 2.18, O at 2.26, O at 2.47 Å"}, {"atom": "Sc91", "spin": 0.18, "from_where_the_vacancy_was_made_angstrom": 4.2, "bonds": "O at 2.02, O at 2.06, O at 2.13, O at 2.23, O at 2.31, O at 2.57 Å"}, {"atom": "Sc100", "spin": 0.14, "from_where_the_vacancy_was_made_angstrom": 2.3, "bonds": "O at 2.04, O at 2.12, O at 2.14, O at 2.14, O at 2.31, Sc at 3.46 Å"}], "unpaired_electrons_tried_in_either_method": [1], "starts": {"HSE06": 1, "r²SCAN": 23}, "largest_force_ev_per_angstrom": 0.037, "relaxed_positions_of_atoms_that_moved_over_0.15_angstrom": {"O23": [5.42, 4.08, 9.78], "O29": [7.95, 5.09, 9.72], "O42": [10.17, 1.87, 0.05], "O47": [7.92, 2.62, -1.91], "Sc91": [8.89, 1.38, 1.92], "Sc100": [6.32, 2.53, 10.92]}}, {"charge": "−2", "unpaired_electrons": 0, "carriers": "on or beside the defect", "lowest_of_the_charges_tried_at_fermi_levels": "above 5.37 eV", "formation_energy_in_hse06_ev": 16.63, "formation_energy_in_r2scan_ev": 14.96, "correction_included_in_hse06_ev": 0.46, "O_atoms_that_moved_over_1.2_angstrom_and_may_have_moved_the_defect": 1, "shortest_new_or_shortened_unbridged_contacts_between_the_films_cations": ["Sc97–Sc100 at 3.33 Å"], "unpaired_electrons_tried_in_either_method": [0], "starts": {"HSE06": 1, "r²SCAN": 22}, "largest_force_ev_per_angstrom": 0.011, "relaxed_positions_of_atoms_that_moved_over_0.15_angstrom": {"O1": [7.36, 3.13, 3.24], "O12": [6.98, 1.1, 1.26], "O23": [5.41, 4.08, 9.78], "O42": [10.22, 1.87, 0.04], "O47": [7.96, 2.65, -1.95], "Sc81": [3.54, 2.73, 10.46], "Sc91": [8.95, 1.39, 1.8], "Sc97": [8.65, 4.33, 2.15], "Sc100": [6.38, 2.54, 10.99]}}]}